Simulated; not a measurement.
{"formula": "Na6ZnS4", "space_group": "P6_3mc", "property": "relaxed structure and formation energy", "method": {"name": "r²SCAN", "program": "dft", "known_error": "On compounds other than oxides and halides in our tests, it missed measured formation enthalpies by 0.06 eV per atom and volumes by 1.6% on average. Its competing phases and elements may have used one too. Put on one zero, their energies agreed within 0.13 meV per atom in nine of ten, but about one magnetic run in fifty ended in another state."}, "notes": ["A learned potential took the relaxation's first steps, and DFT finished it. No distortion of lower symmetry was looked for, except any that an order of spins or orbitals brings, so the crystal may be unstable against one.", "The hull is built from a list of measured and predicted phases of these elements, in the same method. Most of those were relaxed by a learned potential and then loosely by DFT, which in a few left the potential's cell as it was.", "A label such as Na1 counts that element's sites, in the structure's order.", "The formation energy is relative to bcc Na, hcp Zn and orthorhombic S₈.", "Our list of phases has no other structure of this formula, so none was compared.", "The gap in r²SCAN is typically 20 to 30% too narrow, by our tests."], "structure": {"cell": {"a": 8.889, "c": 6.867}, "sites": [["Na", "6c", 0.1475, 0.8525, 0], ["Na", "6c", 0.4699, 0.5301, 0.327], ["Zn", "2b", "1/3", "2/3", 0.7101], ["S", "2b", "1/3", "2/3", 0.0549], ["S", "6c", 0.188, 0.812, 0.6033]], "relaxed_in": "r²SCAN", "before_relaxation": {"source": "a calculated one from the Materials Project", "space_group": "P6_3mc", "cell": {"a": 8.873, "c": 6.861}, "sites": [["Na", "6c", 0.1478, 0.8522, 0], ["Na", "6c", 0.4695, 0.5305, 0.3273], ["Zn", "2b", "1/3", "2/3", 0.7101], ["S", "2b", "1/3", "2/3", 0.0553], ["S", "6c", 0.1876, 0.8124, 0.6032]]}}, "values": {"formation_energy_eV_per_atom": -1.249, "energy_above_hull_meV_per_atom": 0, "cohesive_energy_eV_per_atom": 3.04, "band_gap_eV": 2.75, "gap_is_direct": true, "least_direct_gap_eV": 2.75, "density_g_per_cm3": 2.34, "volume_Å3_per_atom": 21.36, "magnetic_order": "none", "dimensions_of_bonding": 3, "is_polar": true, "nearest_neighbours_Å": {"Zn–S": 2.35, "Na–S": 2.73}, "neighbours": {"Na1": "4 S (2 at 2.73, 1 at 2.79 and 1 at 2.89 Å) [NaS₄, with angles of 85, 105, 109 and 133°]", "Na2": "6 S at 2.81 to 3.41 Å, 2 Zn at 3.13 and 3.37 Å and 4 Na (2 at 3.18 and 2 at 3.41 Å) [NaS₆ octahedron, uneven bonds, angles 71 to 100°]", "Zn": "4 S (3 at 2.35 and 1 at 2.37 Å) [ZnS₄ tetrahedron]", "S1": "1 Zn at 2.37 Å and 9 Na (3 at 2.81, 3 at 2.89 and 3 at 3.41 Å)", "S2": "1 Zn at 2.35 Å and 7 Na at 2.73 to 3.12 Å"}, "lowest_mixture_of_other_formulas": [{"formula": "Na2S", "space_group": "Fm-3m", "share_of_atoms": 0.636, "formation_energy_eV_per_atom": -1.274, "structure_is_from": "the Materials Project"}, {"formula": "Na4Zn3S5", "space_group": "Pnma", "share_of_atoms": 0.364, "formation_energy_eV_per_atom": -1.154, "structure_is_from": "the Materials Project"}], "energy_above_that_mixture_meV_per_atom": -19}, "measured": ["Measured: band gap 3.47 eV (diffuse reflectance)."], "notes_on_the_results": {"notes": ["Through its 4 S, Na1 shares faces with 2 Na, edges with 2 Na and 1 Zn, and corners with 16 Na (Na–S–Na 92 to 152°) and 2 Zn. Through its 6 S, Na2 shares faces with 4 Na and 1 Zn, edges with 6 Na and 1 Zn, and corners with 16 Na (Na–S–Na 123 to 152°) and 1 Zn. Through its 4 S, Zn shares faces with 3 Na, edges with 6 Na, and corners with 9 Na.", "The relaxed crystal is itself among the listed phases, one from the Materials Project, and the Materials Project or the COD lists a sample in its space group.", "No moments survive from a start with parallel spins.", "The band gap is direct, at Γ."]}, "run_times": {"relaxation_and_ground_state": ["r²SCAN single point, 2 runs (22 atoms): 30 s (36 k-points, spin-polarised) and 35 s (150 k-points) on 4 vCPUs (AMD EPYC).", "r²SCAN relaxation (22 atoms, 36 k-points, 4 steps): 11 s on 16 vCPUs (AMD EPYC).", "r²SCAN single point with band energies (22 atoms, 36 k-points, bands at 40 k-points): 16 s on 16 vCPUs (AMD EPYC).", "r²SCAN single point with band energies (22 atoms, 36 k-points, bands at 3 k-points): 18 s on 4 vCPUs (AMD EPYC).", "Together these used 13 vCPU-minutes."]}}